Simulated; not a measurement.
{"formula": "LaHAt2", "space_group": "P6_3/mmc", "property": "band gap", "method": {"name": "HSE06, without phonons or spin–orbit coupling, but for the values that name the coupling", "program": "dft", "known_error": "We have no test against measurement on compounds of At, and in our tests on ten ionic halides to which it gave 4 to 6 eV, HSE06 was 1.1 to 2.6 eV narrower than the measured band gap."}, "notes": ["HSE06's band edges were sought on its k-mesh, at points where the ground state's bands lie at or near their edges, and where its own levels pointed to a narrower gap. So a place that symmetry doesn't fix is usually taken from those bands, and is only rough.", "The change that spin–orbit coupling makes to the gap is from HSE06 made self-consistent with it.", "Coordinates of k are in the reciprocal axes of the conventional cell.", "The remaining notes are on the crystal's structure and ground state.", "Nearly all the compounds of At from which the hull is built are copies of like elements' compounds, so a missing competing phase is likelier than usual.", "Spin–orbit coupling, left out unless a result names it, is strong in At. In our r²SCAN tests it raised four astatides' formation energies by 0.2 eV per At atom, lowered KAtF₄'s by as much, and narrowed the astatides' gaps by up to 0.9 eV."], "structure": {"cell": {"a": 4.262, "c": 16.044}, "sites": [["La", "2b", 0, 0, 0.25], ["H", "2c", "1/3", "2/3", 0.25], ["At", "4f", "1/3", "2/3", 0.6079]], "relaxed_in": "r²SCAN+rVV10", "starting_structure": "a guess, made by putting other elements into another crystal's structure, with its cell estimated from like compounds, by learned potentials and a fit to DFT's volumes"}, "values": {"band_gap_eV": 3.51, "gap_type": "indirect", "valence_top_at": "near k = (0.05, 0, 0)", "conduction_bottom_at": "near k = (0.2, 0, 0)", "least_direct_gap_eV": 3.55, "least_direct_gap_at": "Γ", "band_gap_with_spin_orbit_eV": 2.8, "gap_type_with_spin_orbit": "indirect, but nearly direct", "least_direct_gap_with_spin_orbit_eV": 2.82}, "ground_state": {"method": "r²SCAN+rVV10", "program": "dft", "energy_above_hull_meV_per_atom": 0, "band_gap_eV": 3.02, "band_gap_with_spin_orbit_eV": 2.37, "magnetic_order": "none"}, "notes_on_the_results": {"notes": ["At their nearest, the two edges' k-points lie 0.26 Å⁻¹ apart."]}, "run_times": {"this_property": ["HSE06 single point with band energies, 2 runs (8 atoms): 24 s (16 k-points, bands at 2 k-points) and 46 s (50 k-points, bands at 6 k-points) on 16 vCPUs (Intel Xeon).", "HSE06+SOC single point with band energies (8 atoms, 16 k-points, bands at 2 k-points): 2.6 min on 16 vCPUs (Intel Xeon).", "Together these used 61 vCPU-minutes."]}}